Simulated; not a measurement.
{"property": "binding energies and charge levels of a defect pair", "host": "wurtzite GaN", "formula": "GaN", "space_group": "P6_3mc", "defect": "Li on a site of Ga next to Sn on a site of Ga", "symbol": "Li_Ga–Sn_Ga", "method": "The defects' values and the gaps are calculated by DFT, and not measured. The main ones are the hybrid HSE06's, with r²SCAN's beside them where those were obtained. The program is the DFT code, a plane-wave PAW code, at 420 eV, with one mean-value k-point in each supercell. In every functional the cell is held at r²SCAN's lattice, and the host's sites and the distances between them are r²SCAN's. At each charge r²SCAN relaxed many starts in the small cell (sites, bonds made or broken, spins and random moves), and the best of those in the main cell. HSE06 then relaxed the best few at the charges that might be stable, with further starts where a carrier might settle on one atom. Charged cells have Kumagai and Oba's correction (Phys. Rev. B 89, 195205), by our own code, with the static permittivity. Band edges are the perfect crystal's in the same functional, a hybrid's from a coarse mesh plus r²SCAN's change to a fine one, and they aren't shifted to the measured gap. As a check of the size, r²SCAN's lowest structures were relaxed again in the large cell. There is no spin–orbit coupling, dispersion term or vibrational energy. Each run's spin is collinear and fixed. Open shells with no net spin were tried only on dangling bonds in a covalent crystal, or where some moments had turned over by themselves. Holes on separate anions were mostly tried only with parallel spins, so their net spin is undecided.", "known_error": "Against 60 measured levels of pairs, most of them in Si and none a deep one in an oxide, this method's HSE06 missed by 0.09 eV on average and by at most 0.42, so close levels or spins may be in the wrong order, and 14 of the 60 came out metastable or at or beyond a band's edge. Against 18 measured binding energies HSE06 missed by 0.21 eV on average and by at most 0.74, nearly always binding too strongly. Other functionals' values weren't checked against measurements. Levels in wide-gap oxides and nitrides are probably less sure, since they move with the share of exact exchange. The large cell moved about 95% of r²SCAN's levels and bindings by 0.09 eV or less, though it tends to move a layered host's further. Searching 61 defects again, with three times the random moves, found a lower state in HSE06 for 5 of them, by 0.2 to 0.5 eV, and at 7 of 183 stable charges.", "definitions": "The two parts are nearest neighbours of their kinds of site, and an interstitial lies beside its partner or on an atom beside it. A binding energy is the separate parts' energy less the pair's, so it's positive where they attract. At a fixed charge the parts share it in the cheapest way that their counted states allow, which may leave a hole (h⁺) or an electron (e⁻) to the crystal. At a given Fermi level each has its own stable charge, and electrons come and go at that level. A neutral defect is the lowest of its neutral state and its charged ones with their carriers given to the crystal, at the band's edge or self-trapped. Each charge has the lowest sites, shape and spin that were found for it, so a level may join states on unlike sites. Levels are thermodynamic. Stable charges, structures and unlabelled values are HSE06's. A level at or just beyond an edge is of a localised state, and may lie inside the real gap, above all where HSE06's is too narrow. Another functional's values are for the same charges, from its own valence band, and may lie outside its own gap. They're left out where no such state was obtained in it, or its lowest isn't counted. A state isn't counted if a carrier has over 30% of its weight spread on the far half of the atoms, so shallow, hydrogen-like levels are missing, and such a donor or acceptor shows as charged across the gap. Nor is one in which the host breaks down at an extreme charge, by joining its anions with more holes than the parts bring or by further atoms leaving their sites, though most that have a milder charge's shape do count, as do most pairs with v_O at +2. Such states weren't searched in full. A state's energy is its cell's less the perfect cell's, with its electrons exchanged at the valence band's top and no reservoir for its atoms. Its nearest atoms are in Å from its middle. An atom's moment is the spin in its share of the cell, which can be a neighbour's dangling bond's. A small v is a vacancy.", "notes_with_values_in_HSE06_unless_they_name_another_method": ["Some of these results are doubtful; see the notes after them."], "band_gap_eV": {"HSE06": 3.2, "r2SCAN": 2.35}, "binding_energies": {"at_fixed_charge": [{"reaction": "Li_Ga(0) + Sn_Ga(+1) → Li_Ga–Sn_Ga(+1)", "binding_eV": {"HSE06": 0.32, "r2SCAN": 0.26, "r2SCAN_in_the_large_cell": 0.35}}, {"reaction": "Li_Ga(-1) + Sn_Ga(+1) → Li_Ga–Sn_Ga(0)", "binding_eV": {"HSE06": 0.64, "r2SCAN": 0.64, "r2SCAN_in_the_large_cell": 0.63}}, {"reaction": "Li_Ga(-2) + Sn_Ga(+1) → Li_Ga–Sn_Ga(-1)", "binding_eV": {"HSE06": 1.0, "r2SCAN": 0.98, "r2SCAN_in_the_large_cell": 0.97}}], "by_fermi_level_in_HSE06": [{"fermi_level": "the valence band's top", "reaction": "Li_Ga(+1) + Sn_Ga(+1) + e⁻ → Li_Ga–Sn_Ga(+1)", "doubt": "Undecided, since in HSE06 it would move by -0.7 eV with the rearranged states that aren't counted.", "binding_eV": {"HSE06": 0.27}}, {"fermi_level": "mid-gap", "reaction": "Li_Ga(-2) + Sn_Ga(+1) → Li_Ga–Sn_Ga(-1)", "binding_eV": {"HSE06": 1.0}}, {"fermi_level": "the conduction band's bottom", "reaction": "Li_Ga(-2) + Sn_Ga(+1) → Li_Ga–Sn_Ga(-1)", "binding_eV": {"HSE06": 1.0}}], "between_neutral_defects_in_HSE06": {"binding_eV": {"HSE06": 3.25}, "with_their_carriers_in_the_crystal": ["Sn_Ga(+1)"]}, "further_apart_in_r2SCAN": {"charge": -1, "about": "Some pairings beyond nearest neighbours, on the nearest pair's kinds of site, each relaxed once at its spin, with no search. A negative energy means that it's bound more strongly.", "pairings": [{"sites_apart_Å": 4.5, "energy_above_the_nearest_pair_eV": {"r2SCAN": 0.29}}, {"sites_apart_Å": 4.5, "energy_above_the_nearest_pair_eV": {"r2SCAN": 0.3}}, {"sites_apart_Å": 4.5, "energy_above_the_nearest_pair_eV": {"r2SCAN": 0.31}}]}}, "stable_charges_in_HSE06": [1, 0, -1], "charge_transition_levels": [{"transition": "(+1/0)", "above_valence_band_eV": {"HSE06": 0.27, "r2SCAN": -0.11, "r2SCAN_in_the_large_cell": -0.05}, "below_conduction_band_in_HSE06_eV": 2.93}, {"transition": "(0/-1)", "above_valence_band_eV": {"HSE06": 0.81, "r2SCAN": 0.38, "r2SCAN_in_the_large_cell": 0.38}, "below_conduction_band_in_HSE06_eV": 2.38}], "parts_alone": {"Li_Ga": {"stable_charges_in_HSE06": [1, 0, -1, -2], "charge_transition_levels": [{"transition": "(+1/0)", "above_valence_band_eV": {"HSE06": 0.05, "r2SCAN": -0.15, "r2SCAN_in_the_large_cell": -0.08}, "below_conduction_band_in_HSE06_eV": 3.15}, {"transition": "(0/-1)", "above_valence_band_eV": {"HSE06": 0.59, "r2SCAN": 0.26, "r2SCAN_in_the_large_cell": 0.24}, "below_conduction_band_in_HSE06_eV": 2.61}, {"transition": "(-1/-2)", "above_valence_band_eV": {"HSE06": 1.17, "r2SCAN": 0.72, "r2SCAN_in_the_large_cell": 0.72}, "below_conduction_band_in_HSE06_eV": 2.03}]}, "Sn_Ga": {"stable_charges_in_HSE06": [1], "charge_transition_levels": []}}, "states": [{"method": "HSE06", "charge": 2, "stable_for_fermi_levels_eV": null, "net_spin_μB": 1, "structure": "One Li lies on a 4-fold site of Ga, with 4 N at 1.95 to 2.20 Å. One Sn lies on a 4-fold site of Ga, with 4 N at 2.01 to 2.06 Å. Those two atoms are 3.21 Å apart. Its largest moments, in μB, are 0.75 on N, 0.75 on N and -0.74 on N. With opposed moments it may be a broken-symmetry stand-in, in which case the true spin state and the gaps to other spins may differ.", "energy_eV": {"HSE06": 1338.294}, "of_which_Kumagai_Oba_correction_eV": 0.583}, {"method": "HSE06", "charge": 1, "stable_for_fermi_levels_eV": [0.0, 0.27], "net_spin_μB": 0, "structure": "One Li lies on a 4-fold site of Ga, with 4 N at 1.93 to 2.22 Å. One Sn lies on a 4-fold site of Ga, with 4 N at 2.01 to 2.07 Å. Those two atoms are 3.06 Å apart. Its largest moments, in μB, are 0.77 on N and -0.76 on N. With opposed moments it may be a broken-symmetry stand-in, in which case the true spin state and the gaps to other spins may differ.", "energy_eV": {"HSE06": 1337.929}, "of_which_Kumagai_Oba_correction_eV": 0.129, "nearest_atoms": ["Li 0.00 -0.86 -1.27", "Sn 0.00 0.86 1.27", "N 0.00 0.97 -1.90", "N 0.00 -1.06 0.68", "N 1.67 1.87 0.66", "N -1.67 1.87 0.66", "N 0.00 0.91 3.34", "N -1.78 -1.96 -1.98", "N 1.79 -1.96 -1.98"], "next_state_found": {"method": "HSE06", "higher_by_eV": {"HSE06": 0.0}, "net_spin_μB": 2, "structure": "One Li lies on a 4-fold site of Ga, with 4 N at 1.93 to 2.21 Å. One Sn lies on a 4-fold site of Ga, with 4 N at 2.01 to 2.07 Å. Those two atoms are 3.07 Å apart. Its largest moments, in μB, are 0.78 on N and 0.77 on N."}}, {"method": "HSE06", "charge": 0, "stable_for_fermi_levels_eV": [0.27, 0.81], "net_spin_μB": 1, "structure": "One Sn lies on a 4-fold site of Ga, with 4 N at 1.99 to 2.08 Å. One Li lies on a 4-fold site of Ga, with 4 N at 1.94 to 2.34 Å. Those two atoms are 3.08 Å apart. Its largest moments, in μB, are 0.79 on N.", "energy_eV": {"HSE06": 1338.198}, "of_which_Kumagai_Oba_correction_eV": 0, "nearest_atoms": ["Sn 0.08 -0.87 1.27", "Li -0.08 0.87 -1.27", "N -1.59 1.89 -1.93", "N 0.08 -0.99 -1.89", "N 0.09 1.04 0.71", "N 1.75 -1.88 0.66", "N -1.60 -1.88 0.65", "N 0.07 -0.92 3.34", "N 1.87 1.96 -1.98"], "next_state_found": {"method": "HSE06", "higher_by_eV": {"HSE06": 0.06}, "net_spin_μB": 1, "structure": "One Sn lies on a 4-fold site of Ga, with 4 N at 1.99 to 2.05 Å. One Li lies on a 4-fold site of Ga, with 4 N at 1.94 to 2.39 Å. Those two atoms are 3.20 Å apart. Its largest moments, in μB, are 0.78 on N."}}, {"method": "HSE06", "charge": -1, "stable_for_fermi_levels_eV": [0.81, 3.2], "net_spin_μB": 0, "structure": "One Sn lies on a 4-fold site of Ga, with 4 N at 1.98 to 2.08 Å. One Li lies on a 4-fold site of Ga, with 4 N at 2.01 to 2.06 Å. Those two atoms are 3.16 Å apart.", "energy_eV": {"HSE06": 1339.012}, "of_which_Kumagai_Oba_correction_eV": 0.188, "nearest_atoms": ["Sn 0.00 -0.92 1.29", "Li 0.00 0.92 -1.29", "N 0.00 0.99 0.77", "N 1.67 1.84 -1.90", "N -1.67 1.84 -1.90", "N 1.67 -1.93 0.69", "N -1.67 -1.93 0.69", "N 0.00 -1.05 -1.86", "N 0.00 -0.97 3.37"]}], "search": {"charges_tried": [-3, -2, -1, 0, 1, 2, 3, 4, 5], "r2SCAN_relaxations_in_the_small_cell": 425, "r2SCAN_relaxations_in_the_main_cell": 35, "HSE06_relaxations": 16}, "host_crystal": {"lattice": "relaxed in r²SCAN", "primitive_cell_Å": ["3.1830 0.0000 0.0000", "-1.5915 2.7566 0.0000", "0.0000 0.0000 5.1833"], "atoms_Å": ["Ga 0.0000 1.8377 0.0001", "Ga 1.5915 0.9189 2.5917", "N 0.0000 1.8377 1.9530", "N 1.5915 0.9189 4.5447"], "static_permittivity_in_r2SCAN_xx_yy_zz": [9.6, 9.6, 10.6], "supercells": {"small": {"atoms": 72, "nearest_image_Å": 9.9}, "main": {"atoms": 156, "nearest_image_Å": 12.6, "matrix": [[3, -1, 1], [-2, -3, 2], [1, -2, -2]], "k_point": [0.23, 0.27, 0.25]}, "large": {"atoms": 312, "nearest_image_Å": 16.4}}}, "notes_on_the_results": {"notes_with_values_in_HSE06_unless_they_name_another_method": ["Li_Ga–Sn_Ga(+1) has another spin within 0.1 eV, so its spin is undecided.", "Li_Ga(+1) has another spin within 0.1 eV, so its spin is undecided.", "Li_Ga(+3) has a state in which atoms of the host have joined or left their sites to take the further holes, which isn't counted. It would lie under the less positive charges for a Fermi level below 0.22 eV.", "Li_Ga(+4) has a state in which atoms of the host have joined or left their sites to take the further holes, which isn't counted. It would lie under the less positive charges for a Fermi level below 0.18 eV."]}, "run_times": ["search of many r²SCAN relaxations, four at a time, in the small cell, 13 runs (72 atoms): 440 to 1,402 s each on 16 vCPUs (AMD EPYC).", "r²SCAN relaxation, in the main cell, 40 runs: 49 to 358 s each on 8 vCPUs (AMD EPYC, Intel Xeon).", "HSE06 band edges, in the primitive cell (4 atoms): 11 s on 32 vCPUs (AMD EPYC).", "r²SCAN band edges, in the primitive cell, 2 runs (4 atoms): 6 to 9 s each on 32 vCPUs (AMD EPYC).", "HSE06 relaxation, in the main cell, 17 runs: 6 to 21 s each on one H100.", "r²SCAN relaxation, in the large cell: 58 s on 32 vCPUs (AMD EPYC).", "r²SCAN relaxation, in the large cell, 3 runs: 6 to 13 s each on one H100."]}